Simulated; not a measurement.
{"formula": "TlSmGeS4", "space_group": "P2_1/m", "property": "Bader charges", "method": {"name": "r²SCAN+rVV10, with Bader's analysis of the density", "program": "our DFT code", "known_error": "In our tests on ten compounds of lanthanides with 4f in the core, our DFT code's charge on the lanthanide was 0.03 to 0.08 e higher than VASP's, and no other element's differed by more."}, "notes": ["Sites are numbered by element in the order of the structure's list, and are given only where an element's atoms differ by 0.05 e or more.", "A Bader charge is not an oxidation state: in a salt it's usually smaller, and in an alloy it also counts how the atoms share the space.", "Our own script averages the atoms' charges, and gives any maximum of the density on a bond between two like atoms of a non-metal or metalloid to those atoms.", "The values leave out spin–orbit coupling.", "The remaining notes are on the crystal's structure and ground state.", "Sm is calculated as trivalent, with its 4f electrons held in the core, so their moment and levels are left out. Its PAW file is pslibrary's, regenerated with an added f projector that was set by agreement with VASP.", "Sm's empty 4f level may really lie below the conduction band, and narrow the gap.", "The gap in r²SCAN+rVV10 is usually too narrow, unless a real 4f level lies inside it.", "The ground state's values with spin–orbit coupling are our DFT code's without it, plus the changes that VASP finds in r²SCAN, since our DFT code can't add it with our PAW files that hold 4f electrons in the core."], "structure": {"cell": {"a": 6.508, "b": 6.577, "c": 8.579, "beta": 107.93}, "sites": [["Tl", "2e", 0.2403, 0.25, 0.4346], ["Sm", "2e", 0.2677, 0.25, 0.9443], ["Ge", "2e", 0.7185, 0.25, 0.8162], ["S", "2e", 0.9205, 0.25, 0.0767], ["S", "2e", 0.916, 0.25, 0.6518], ["S", "4f", 0.5081, 0.0088, 0.2193]], "relaxed_in": "r²SCAN+rVV10", "starting_structure": "a calculated one from the Alexandria database"}, "values": {"mean_charges_e": {"Tl": 0.71, "Sm": 1.97, "Ge": 1.39, "S": -1.02}, "charges_of_unlike_sites_e": {"S1": -1.06, "S2": -0.98, "S3": -1.02}, "mean_basin_volumes_Å3": {"Tl": 29.9, "Sm": 17.9, "Ge": 11.9, "S": 28.7}}, "ground_state": {"method": "r²SCAN+rVV10", "program": "our DFT code", "energy_above_hull_meV_per_atom": 0, "magnetic_order_without_4f_moments": "none"}, "run_times": {"this_property": ["Our DFT code, r²SCAN+rVV10 single point with Bader charges (14 atoms, 120 k-points): 15 s on 16 vCPUs (Intel Xeon)."]}}